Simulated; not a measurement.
{"conductor": "ScAl (CsCl type)", "space_group": "Pm-3m (221)", "shape": "a free-standing wire along [100]", "atoms_in_the_bare_cut's_repeat": "Al16Sc16", "nominal_diameter_nm_at_r²SCAN's_lattice": 1.52, "series": ["The wires of ScAl (CsCl type) along [100]"], "about": "The ballistic conductance counts the channels that are open along the current, with the atoms at rest. It's the most that this perfect periodic structure could pass, with ideal contacts, and isn't a resistivity: a real line conducts far less once it's longer than a mean free path, and roughness can scatter its surface's states most.", "method": "Plane-wave PAW DFT in VASP, in r²SCAN, PBEsol and RPBE, at 450 eV, with the datasets Al and Sc_sv, about 11 Å of vacuum and no dipole correction. The structure is r²SCAN's, and in PBEsol and RPBE it's scaled evenly to that method's own bulk volume, without being relaxed again. The self-consistent run, which gives the work function, has a Gaussian smearing of 0.06 eV, and k-points that span 60 Å or more. In its fixed potential we took the bands and their slopes at 57 k-points in r²SCAN, on a mesh that is 3 times as fine near the Fermi level. Our own script then continued each level linearly across its cell of that mesh, found the chemical potential at 300 K, and averaged the number of open channels over the electrons' energies. The bulk's values are calculated likewise, along the same direction. The nominal diameter and cross-section are those of a cylinder that holds the conductor's atoms at the bulk's mean volume for an atom. The excess energy is at 0 K, over as much of the bulk crystal as its atoms make. 1 fΩ m² is 10⁻¹⁵ Ω m², and one quantum is 77.5 µS.", "structure_found_by": "Of the round cuts of about this diameter through the crystal, we took the one that breaks the fewest bonds for its girth and keeps near the formula, by a count of bonds and not by DFT. It keeps r²SCAN's bulk lattice along its axis, in the shortest repeat. PBEsol relaxed all its atoms, both as cut and from a shaken start with no symmetry. The shaken one ended no lower, to within 9 meV, so r²SCAN then relaxed the other. Longer repeats and other packings weren't searched, so it needn't be the lowest form, and a real wire might reconstruct or break up. r²SCAN's relaxation has 0.1 eV of smearing, and k-points that span 80 Å or more. With those it also tried a start with parallel moments and one with mixed signs. The cell is 0.077 eV lower with moments, so it was relaxed again with them, and the other methods start from those. Each method's final run also started from larger moments, whose state is taken, with no further relaxation, if it's over 3 meV lower. Another magnetic order may be lower still.", "tests": "Our sums gave free electrons' exact conductance within 1% in one, two and three dimensions, but they can miscount at a node or a small gap, usually upwards, unless the mesh there is very fine. Several metals' bulk conductances are within about 1% of those that a second code, our DFT code, gave by another method, and CoSi's and CuAl2's within 3%. A finer mesh moved most tested bulks' by at most about 1%. In six wires, of Cu, Ru, Mo, NiAl, CoSi and NbAs, a cutoff of 600 eV, 5 Å more vacuum or denser k-points in the self-consistent run moved r²SCAN's conductance by at most 1.3%, its excess energy by 0.2% and its work function by 0.09 eV (2%). Two other settings matter more. ", "lab_check": "The conductance hasn't been checked against measurements. The work functions missed our check, on 24 clean faces of ten elements, in films of 1.5 nm or more, against Derry, Kern and Worth's recommended values (as arXiv:1902.07811 quotes them). On average r²SCAN's were 0.28 eV (5.9%) off, PBEsol's 0.20 eV (4.2%) and RPBE's 0.41 eV (8.7%), mostly too low, where our mark was 5%. Their changes between faces were 38 to 43% off, against a mark of 35%, though about 89% had the right sign.", "doubts": ["Some of these results are doubtful; see the notes after them."], "results": {"r²SCAN": {"ballistic_conductance_along": {"[100]": {"in_quanta_of_2e2_over_h": 8.12, "per_area_of_the_cross_section_per_fOhm_m2": 0.346, "the_bulk's_per_fOhm_m2": 0.379, "over_the_bulk's": 0.911, "quanta_with_the_chemical_potential_shifted_by_eV": {"-0.2": 9.95, "-0.1": 9.05, "+0.1": 9.74, "+0.2": 9.87}, "percent_in_the_up_spin": 52, "conductivity_over_the_bulk's_if_all_states_had_one_lifetime": 0.642}}, "density_of_states_at_the_chemical_potential_per_eV_and_atom_of_the_conductor": 0.503, "the_bulk's_density_of_states": 0.358, "work_function_eV": 3.58, "excess_energy_eV_per_atom": 0.492, "excess_energy_per_nominal_surface_J_m2": 1.56, "moments_in_the_atoms'_spheres_muB": {"least": -0.02, "most": 0.23, "sum": 0.84}}, "PBEsol": {"lengths_scaled_by": 0.992, "ballistic_conductance_along": {"[100]": {"in_quanta_of_2e2_over_h": 7.66, "per_area_of_the_cross_section_per_fOhm_m2": 0.331, "the_bulk's_per_fOhm_m2": 0.372, "over_the_bulk's": 0.89, "quanta_with_the_chemical_potential_shifted_by_eV": {"-0.2": 8.65, "-0.1": 10.4, "+0.1": 9.45, "+0.2": 10.3}, "percent_in_the_up_spin": 50, "conductivity_over_the_bulk's_if_all_states_had_one_lifetime": 0.535}}, "density_of_states_at_the_chemical_potential_per_eV_and_atom_of_the_conductor": 0.662, "the_bulk's_density_of_states": 0.38, "work_function_eV": 3.59, "excess_energy_eV_per_atom": 0.51, "excess_energy_per_nominal_surface_J_m2": 1.65, "moments_in_the_atoms'_spheres_muB": {"least": 0.0, "most": 0.13, "sum": 0.54}}, "RPBE": {"lengths_scaled_by": 1.011, "ballistic_conductance_along": {"[100]": {"in_quanta_of_2e2_over_h": 7.81, "per_area_of_the_cross_section_per_fOhm_m2": 0.325, "the_bulk's_per_fOhm_m2": 0.379, "over_the_bulk's": 0.857, "quanta_with_the_chemical_potential_shifted_by_eV": {"-0.2": 9.28, "-0.1": 9.48, "+0.1": 10.6, "+0.2": 9.95}, "percent_in_the_up_spin": 51, "conductivity_over_the_bulk's_if_all_states_had_one_lifetime": 0.544}}, "density_of_states_at_the_chemical_potential_per_eV_and_atom_of_the_conductor": 0.6, "the_bulk's_density_of_states": 0.407, "work_function_eV": 3.45, "excess_energy_eV_per_atom": 0.429, "excess_energy_per_nominal_surface_J_m2": 1.33, "moments_in_the_atoms'_spheres_muB": {"least": 0.0, "most": 0.15, "sum": 0.62}}}, "agreement_on_the_conductance_per_area": {"[100]": {"range_across_methods_as_percent_of_their_mean": 6, "it_is": "below the bulk's in every method"}}, "inside_the_wire": {"about": "In r²SCAN. The shares of the conductance along [100] weigh each state by its projections on the atoms' spheres, which favour d orbitals.", "a_bond_joins_atoms_of_the_ideal_cut_within_A": 3.51, "percent_of_the_bulk's_bonds_lost": 19, "mean_change_in_a_bond's_length_percent": -0.3, "widest_distance_across_between_nuclei_A": 13.6, "percent_of_atoms_that_lost_a_bond": 62, "percent_of_the_conductance_on_those": 67}, "structure_in_r²SCAN": {"repeat_A": [[3.3735, 0.0, 0.0]], "currents'_directions": {"[100]": [1.0, 0.0, 0.0]}, "atoms_A": [["Al", 0.0, 6.225, 9.388], ["Sc", 1.687, 4.311, 10.782], ["Sc", 1.687, 8.139, 10.782], ["Al", 0.0, 6.225, 12.176], ["Sc", 1.687, 4.633, 7.606], ["Sc", 1.687, 7.817, 7.606], ["Al", 0.0, 9.83, 8.899], ["Al", 0.0, 2.62, 8.898], ["Al", 0.0, 9.83, 12.666], ["Al", 0.0, 2.62, 12.665], ["Sc", 1.687, 4.633, 13.958], ["Sc", 1.687, 7.817, 13.958], ["Al", 0.0, 6.225, 5.8], ["Sc", 1.687, 1.168, 10.782], ["Sc", 1.687, 11.282, 10.782], ["Al", 0.0, 9.464, 5.888], ["Al", 0.0, 6.225, 15.763], ["Al", 0.0, 2.985, 5.888], ["Sc", 1.687, 0.958, 7.155], ["Sc", 1.687, 11.492, 7.155], ["Sc", 1.687, 4.55, 4.202], ["Sc", 1.687, 7.9, 4.202], ["Sc", 1.687, 0.958, 14.409], ["Sc", 1.687, 11.493, 14.409], ["Al", 0.0, 9.465, 15.676], ["Al", 0.0, 2.986, 15.676], ["Al", 0.0, 12.77, 9.017], ["Al", 0.0, -0.32, 9.017], ["Al", 0.0, 12.77, 12.547], ["Al", 0.0, -0.319, 12.547], ["Sc", 1.687, 4.55, 17.362], ["Sc", 1.687, 7.9, 17.362]], "their_moments_muB": [0.0, 0.01, 0.01, 0.0, 0.02, 0.02, 0.0, 0.0, 0.0, 0.0, 0.02, 0.02, 0.01, 0.0, 0.0, -0.01, 0.01, -0.01, -0.01, -0.01, 0.27, 0.27, -0.01, -0.01, -0.01, -0.01, 0.0, 0.0, 0.0, 0.0, 0.27, 0.27]}, "notes_on_the_results": {"doubts": ["It has moments in r²SCAN, unlike the bulk in these runs. r²SCAN tends to overestimate a metal's moments, so they may be too large or spurious."]}, "run_times": ["r²SCAN relaxation of a bulk crystal, in VASP, 2 runs (2 atoms): 13 to 19 s each on 16 vCPUs (AMD EPYC, Intel Xeon).", "r²SCAN bands of a bulk crystal, in VASP (2 atoms): 175 s on 16 vCPUs (Intel Xeon).", "PBEsol relaxation of a bulk crystal, in VASP, 2 runs (2 atoms): 6 to 12 s each on 16 vCPUs (AMD EPYC, Intel Xeon).", "PBEsol bands of a bulk crystal, in VASP (2 atoms): 83 s on 16 vCPUs (AMD EPYC).", "RPBE relaxation of a bulk crystal, in VASP, 2 runs (2 atoms): 6 to 14 s each on 16 vCPUs (AMD EPYC, Intel Xeon).", "RPBE bands of a bulk crystal, in VASP (2 atoms): 83 s on 16 vCPUs (Intel Xeon).", "PBEsol relaxation of a wire, in VASP, 2 runs (32 atoms): 810 to 988 s each on 32 vCPUs (AMD EPYC).", "r²SCAN relaxation of a wire, in VASP, 2 runs (32 atoms): 2,974 to 3,700 s each on 32 vCPUs (AMD EPYC).", "r²SCAN single point of a wire, in VASP, 3 runs (32 atoms): 1,630 to 2,293 s each on 32 vCPUs (AMD EPYC).", "r²SCAN relaxation of a wire, in VASP, which ended unfinished (32 atoms): 4,240 s on 32 vCPUs (Intel Xeon).", "r²SCAN bands of a wire, in VASP (32 atoms): 7,924 s on 32 vCPUs (AMD EPYC).", "r²SCAN single point of a bulk crystal, in VASP (2 atoms): 26 s on 16 vCPUs (AMD EPYC).", "PBEsol bands of a wire, in VASP (32 atoms): 6,026 s on 32 vCPUs (AMD EPYC).", "PBEsol single point of a wire, in VASP (32 atoms): 706 s on 32 vCPUs (Intel Xeon).", "PBEsol single point of a bulk crystal, in VASP (2 atoms): 15 s on 16 vCPUs (AMD EPYC).", "RPBE bands of a wire, in VASP (32 atoms): 4,806 s on 32 vCPUs (AMD EPYC).", "RPBE single point of a wire, in VASP (32 atoms): 904 s on 32 vCPUs (Intel Xeon).", "RPBE single point of a bulk crystal, in VASP (2 atoms): 12 s on 16 vCPUs (AMD EPYC)."]}